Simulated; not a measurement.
{"formula": "ScMn4Si2", "space_group": "P4_2/mnm", "property": "electric field gradients and quadrupole couplings", "method": {"name": "r²SCAN", "program": "dft", "known_error": "In our tests on 74 crystals, none a known magnet or with a U, 83 quadrupole couplings lay typically 10% from the measured ones, but small ones can be far off, and in four salts with nearly degenerate d orbitals Fe's Mössbauer splittings were mostly 1.6 to 3 times too large."}, "notes": ["The gradients are for atoms at rest. Vzz is the tensor's principal value of largest size. A coupling is the size of eQVzz/h, for the isotope's tabulated quadrupole moment Q (Stone, IAEA, INDC(NDS)-0833, 2021).", "The gradients are those of the magnetic state, whose order, uneven filling of the orbitals or slight distortion can give a site a gradient or an asymmetry that the structure's symmetry forbids. Where it makes a site's atoms differ, the largest is given. An NQR line leaves out the hyperfine field of that order, which would split it.", "The remaining notes are on the crystal's structure and ground state.", "r²SCAN can give a metal moments that are too large, or that the real one lacks, and can choose the wrong order.", "r²SCAN's large moments on Mn made several metals' volumes over 5% too large in our tests."], "caution": "Some of these results are doubtful; see the notes after them.", "structure": {"cell": {"a": 7.275, "c": 3.857}, "sites": [["Sc", "2a", 0, 0, 0], ["Mn", "8i", 0.1519, 0.5938, 0], ["Si", "4f", 0.2904, 0.2904, 0]], "relaxed_in": "r²SCAN", "starting_structure": "a calculated one from the Alexandria database"}, "values": {"sites": {"Sc": {"Vzz_1e21_V_per_m2": -1.0, "asymmetry": 0.22, "Vzz_axis": "at right angles to c", "isotope": "45Sc", "quadrupole_coupling_size_MHz": 5.31, "highest_NQR_line_MHz": 1.13}, "Mn": {"Vzz_1e21_V_per_m2": -2.74, "asymmetry": 0.62, "isotope": "55Mn", "quadrupole_coupling_size_MHz": 21.9, "highest_NQR_line_MHz": 6.17}, "Si": {"Vzz_1e21_V_per_m2": 2.5, "asymmetry": 0.4}}}, "ground_state": {"method": "r²SCAN", "program": "dft", "energy_above_hull_meV_per_atom": 34, "magnetic_order": "antiferromagnetic"}, "notes_on_the_results": {"notes": ["At Mn and Si, a coarser mesh of k-points may change the gradient by up to a quarter, or by 0.04 × 10²¹ V/m² where it is small."]}, "run_times": {"this_property": ["r²SCAN single point with electric field gradients, 2 runs (14 atoms, spin-polarised): 39 s (448 k-points) and 88 s (900 k-points) on 16 vCPUs."]}}